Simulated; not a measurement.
{"formula": "Ca4MgGa3", "space_group": "P4/mmm", "property": "plasma frequency and Fermi velocity", "method": {"name": "r²SCAN", "program": "The DFT code and BoltzTraP2 26.3.1", "known_error": "In our tests on 28 metals, its plasma frequencies missed the measured ones by 13% in the median and were mostly too high, most of all in the magnets Fe and FeSn, at 1.7 and 2.6 times the measured."}, "notes": ["BoltzTraP2 interpolated the bands from 655 irreducible k-points. The sums over the Fermi surface are at 300 K, without spin–orbit coupling. The plasma frequency is Drude's, unscreened. All electrons are taken to have one mean free path λ, which isn't calculated. Correlations that make electrons heavier are left out."], "values": {"plasma_frequency_eV": 4.88, "rms_fermi_velocity_1e5_m_per_s": 6.85, "resistivity_times_mean_free_path_1e-16_ohm_m2": 15.1, "lowest_plasma_frequency_eV": 4.81, "highest_plasma_frequency_eV": 5.02, "resistivity_times_mean_free_path_along_best_axis_1e-16_ohm_m2": 14.8, "resistivity_times_mean_free_path_along_worst_axis_1e-16_ohm_m2": 15.9}, "structure": {"cell": {"a": 5.261, "c": 7.377}, "sites": [["Ca", "4i", 0, 0.5, 0.2618], ["Mg", "1a", 0, 0, 0], ["Ga", "1b", 0, 0, 0.5], ["Ga", "1c", 0.5, 0.5, 0], ["Ga", "1d", 0.5, 0.5, 0.5]], "relaxed_in": "r²SCAN", "starting_structure": "a calculated one from the Alexandria database"}, "ground_state": {"method": "r²SCAN", "program": "dft", "energy_above_hull_meV_per_atom": 61, "magnetic_order": "none"}, "notes_on_the_results": {"notes": ["The plasma frequency is 4.81 eV in the ab plane and 5.02 along c, with a root mean square of 4.88. On their own k-mesh, these sums have 0.49 states per eV and atom at the Fermi level.", "The resistivity times λ is 14.8 × 10⁻¹⁶ Ω m² in the ab plane and 15.9 along c, with a harmonic mean of 15.1."]}, "run_times": {"this_property": ["r²SCAN single point with band energies, 2 runs (8 atoms, 216 k-points): 17 s (bands at 50 k-points) and 23 s (bands at 105 k-points) on 4 vCPUs (AMD EPYC).", "r²SCAN single point with band energies, 5 runs (8 atoms, 216 k-points): from 9 s (bands at 252 k-points) to 16 s (bands at 655 k-points) on 16 vCPUs (AMD EPYC), summing to 57 s.", "BoltzTraP2, band interpolation and Boltzmann transport, 4 runs (8 atoms): from 7 s (7 bands, 50 irreducible k-points) to 15 s (8 bands, 655 irreducible k-points) on 4 vCPUs (AMD EPYC), summing to 39 s.", "Together these used 20 vCPU-minutes."]}}